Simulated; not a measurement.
{"formula": "MgCdGe2As4", "space_group": "I-4", "property": "point defect", "of": {"defect": "Mg vacancy"}, "method": {"name": "HSE06 supercell at one k-point, with the atoms held where r²SCAN+rVV10 left them after a search in PBEsol, and corrected for its size", "program": "VASP 6.6.1, with our DFT code for the band gap and the permittivities, and pydefect 0.10.1 for the correction", "known_error": "This sort of defect wasn't checked systematically, but donors' levels deeper than 0.1 eV were 0.3 eV from measured ones on average, and anion vacancies' 0.5 eV."}, "notes": ["Charges from +2 to −2 were calculated, in a supercell of 48 atoms whose images lie 10.9 Å apart. There, at one mean-value k-point, away from Γ, VASP relaxed 19 defect structures with PBEsol, and then, with r²SCAN+rVV10, the best at each charge that the defect held. A relaxation stops, often at its first step in the second functional, once it is predicted to gain under 4 meV more in the first or 8 meV in the second, and that gain is counted. One that runs out of steps may have up to 50 meV left. The size correction (after Kumagai and Oba) uses a static permittivity of 13.7 to 13.9 by axis."], "caution": "Some of these results are doubtful; see the notes after them.", "structure": {"cell": {"a": 5.949, "c": 11.142}, "sites": [["Mg", "2a", 0, 0, 0], ["Cd", "2c", 0, 0.5, 0.25], ["Ge", "2b", 0, 0, 0.5], ["Ge", "2d", 0, 0.5, 0.75], ["As", "8g", 0.2232, 0.2532, 0.6232]], "relaxed_in": "r²SCAN+rVV10", "starting_structure": "a calculated one from the Open Quantum Materials Database"}, "values": {"host_band_gap_eV": 1.11}, "ground_state": {"method": "r²SCAN+rVV10", "program": "our DFT code", "energy_above_hull_meV_per_atom": 6, "magnetic_order": "none"}, "notes_on_the_results": {"notes": ["VASP then ran HSE06 on five of the defect's structures and on the perfect cell, with the atoms held. Those are the states that were stable in r²SCAN or might become so, and the hybrid hasn't tested any other charge. The valence-band top is the perfect cell's highest level, moved by r²SCAN's step from its k-point to the true top, and the gap of 1.1 eV is HSE06's by our DFT code.", "A carrier is widely spread in the hybrid. In so small a cell its exchange with itself and the size correction then make its level too deep, so that isn't settled. In our tests such acceptors came out 0.15 to 0.35 eV deeper than measured.", "A charge of +2 isn't counted, since its last carriers may belong to the host, and stay near the defect only in so small a cell. But it may be a real state of the defect.", "As the Fermi level rises through the gap, the defect's charge seems to go from +2 to −1, then −2. (+2/−1) isn't settled, and came out 0.18 eV above the valence-band top and 0.93 eV below the conduction-band bottom. It takes more than one electron at once, but there the charge +1 lies 0.01 eV higher and 0 lies 0.09 eV higher, so near that a negative U isn't shown. (−1/−2) isn't settled, and came out 0.41 eV above the valence-band top and 0.71 eV below the conduction-band bottom.", "Counting from the valence-band top, the study from r²SCAN+rVV10's energies, in the same gap, has (+2/+1) at 0.09 eV; (+1/−1) unsettled at 0.11 eV; (−1/−2) at 0.24 eV. Not all of that study's levels are settled.", "At a charge of −2, its 4 nearest As (at first 2.60 Å away) move about 0.3 Å inwards. At a charge of −1, with one unpaired electron and 36% of the atoms' spin on two As, its 4 nearest As (at first 2.60 Å away) move about 0.3 Å inwards. At a charge of +2, one As atom nearby moves 2.5 Å, into the empty site, and then has 3 As at 2.49 to 2.56 Å.", "At a charge of −1 a carrier has a wide orbital, which in so small a cell gains up to 0.11 eV too much by exchange with itself, so it may be bound that much less.", "At a charge of 0 or above, the vacancy's holes can bond the anions around it in many ways. So further starting structures brought those anions together, or moved one towards the empty site. The most promising new structures, if any, were also relaxed in r²SCAN+rVV10, and count where it finds them clearly lower. A still lower one isn't ruled out. That near the valence-band top, and at so high a charge, (+2/−1) may not lie in the gap at all, given the error of the correction for the cell's size.", "At a charge of +2 it has in effect become As on Mg's site beside a vacancy of As. No barrier to that change was calculated, so a plain vacancy may persist, with other levels. Only the nearest neighbours are listed, so longer bonds may be left out.", "The remaining notes are on the crystal's structure and ground state.", "At its size, the gap in r²SCAN+rVV10 is typically 20 to 40% too narrow, by our tests, and can be under half the real one."]}, "run_times": {"this_property": ["Our DFT code, r²SCAN single point, 2 runs (8 atoms): 10 s (4×4×4 k-mesh) and 13 s (200 k-points) on 4 vCPUs.", "Our DFT code, r²SCAN single point with band energies, 3 runs (8 atoms): from 9 s (128 k-points, bands at 3 k-points) to 23 s (128 k-points, bands at 97 k-points) on 4 vCPUs, summing to 45 s.", "Our DFT code, HSE06 single point with band energies (8 atoms, 75 k-points, bands at 2 k-points): 60 s on 16 vCPUs (AMD EPYC).", "Our DFT code, r²SCAN DFPT Γ-point phonons, permittivity and Born charges with their ground state (8 atoms, 200 k-points, further k-points of its own for the field's response): 2.7 min on 16 vCPUs (AMD EPYC).", "pydefect, finite-size charge corrections, 21 runs: 2 to 3 s each on 4 vCPUs, summing to 56 s.", "Its runs, timed or not, include those on the perfect crystal, and the semilocal search for the defect's structures."]}}